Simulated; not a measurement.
{"formula": "Ca3TeO6", "space_group": "P2_1/c", "property": "surface energy and band edges", "of": {"face": "(0 0 1)", "terminations": ["O, with O at 0.17 Å and CaTe at 0.56 Å beneath it as cut", "O, with Ca at 0.16 Å beneath it as cut"]}, "method": {"name": "r²SCAN on a slab, with HSE06 for the band edges that are marked so", "program": "dft", "known_error": "In our tests on ten faces, ionisation energies were on average 0.4 eV off in HSE06 and 0.8 in r²SCAN, and up to 1.1 and 1.7 too low (MgO), and seven faces' affinities 0.3 and 0.4 eV off on average, and up to 0.9 and 1.2; the surface energy is untested."}, "notes": ["The band edges are the crystal's own, and leave out the face's states in the gap, which either side may hold.", "The cut breaks 18.5 Ca–O (2.32 to 2.79 Å) and 3.1 Te–O (1.93 Å) bonds per nm², besides 3.1 Ca–O (2.98 Å) contacts, for the two new faces together.", "The slab's two sides differ, so its energy and stress are their means, and any pair of numbers is in the order of the terminations.", "The slab is bare and stoichiometric. A learned potential (PET-OMat) chose its cut and starting positions, from which r²SCAN relaxed it, with its middle held. A reconstruction may have been missed.", "The values leave out spin–orbit coupling.", "The remaining notes are on the crystal's structure and ground state.", "The gap in r²SCAN is typically 20 to 30% too narrow, by our tests."], "structure": {"cell": {"a": 5.566, "b": 5.812, "c": 9.742, "beta": 124.55}, "sites": [["Ca", "2a", 0, 0, 0], ["Ca", "4e", 0.2288, 0.0549, 0.745], ["Te", "2d", 0.5, 0, 0.5], ["O", "4e", 0.1689, 0.1784, 0.4505], ["O", "4e", 0.26, 0.7258, 0.43], ["O", "4e", 0.3885, 0.0542, 0.2752]], "relaxed_in": "r²SCAN", "starting_structure": "a calculated one from the Materials Project", "slab": {"atoms": 60, "thickness_A": 24.1, "surface_cell": {"a": 5.57, "b": 5.81, "gamma": 90.0}}}, "values": {"mean_surface_energy_J_per_m2": 1.28, "ionisation_energy_eV": [6.24, 5.38], "electron_affinity_eV": [1.9, 1.03], "ionisation_energy_hse06_eV": [7.01, 6.18], "electron_affinity_hse06_eV": [1.56, 0.73], "filled_surface_states_above_valence_top_eV": 0.71, "empty_surface_states_below_conduction_bottom_eV": 1.34, "mean_tensile_surface_stress_averaged_over_directions_N_per_m": 0.4, "outer_atoms_move_out_from_slab_middle_A": [{"O": 0.04}, {"O": -0.07}]}, "ground_state": {"method": "r²SCAN", "program": "dft", "energy_above_hull_meV_per_atom": 0, "magnetic_order": "none"}, "run_times": {"this_property": ["The learned potential PET-OMat, first guess at the structure, which DFT may not use (20 atoms): 13 s on 4 vCPUs (AMD EPYC).", "The learned potential PET-OMat, screening and relaxations of candidate slabs, 4 runs (at most 128 atoms): from 1.8 min (1 face) to 13 min (14 faces) on 16 vCPUs, summing to 19 min.", "r²SCAN single point, 10 runs (cell with vacuum): from 17 s (40 atoms, 9 k-points) to 51 s (60 atoms, 16 k-points) on 16 vCPUs (AMD EPYC), summing to 5.7 min.", "r²SCAN single point, 6 runs: from 14 s (20 atoms, 48 k-points) to 44 s (40 atoms, 6 k-points, cell with vacuum) on 4 vCPUs (AMD EPYC), summing to 3.0 min.", "r²SCAN relaxation in a fixed cell, 8 runs (cell with vacuum): from 20 s (40 atoms, 6 k-points, 6 steps) to 40 s (60 atoms, 9 k-points, 6 steps) on 16 vCPUs (AMD EPYC), summing to 3.9 min.", "r²SCAN single point with band energies, 4 runs (60 atoms, cell with vacuum): from 83 s (12 k-points, bands at 22 k-points) to 2.3 min (12 k-points, bands at 29 k-points) on 16 vCPUs (AMD EPYC), summing to 7.4 min.", "r²SCAN single point with band energies, 2 runs (20 atoms, bands at 1 k-point): 11 s (24 k-points) and 15 s (36 k-points) on 4 vCPUs (AMD EPYC).", "HSE06 single point with band energies (20 atoms, 24 k-points, bands at 5 k-points): 32 s on 16 vCPUs (AMD EPYC).", "HSE06 single point, 4 runs (40 atoms, cell with vacuum): from 7.9 min (6 k-points) to 11 min (9 k-points) on 16 vCPUs (AMD EPYC), summing to 35 min.", "Together these used 19 vCPU-hours.", "These runs were for 4 cuts of its faces together."]}}